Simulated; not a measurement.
{"formula": "Ba2Ge", "space_group": "Pnma", "property": "spin–orbit splittings at the band edges", "method": {"name": "r²SCAN with spin–orbit coupling", "program": "dft", "known_error": "In our tests on 11 semiconductors with no atom heavier than tellurium, r²SCAN's split-off energies were typically 5% under the measured ones (in Carrier and Wei, arXiv:cond-mat/0403409), while its gaps are usually too narrow, and its spin splittings have had only one test against measurement (Sakano et al., arXiv:1205.3005)."}, "notes": ["The bands, and so the gap, were made self-consistent with spin–orbit coupling, with no atom moved.", "The crystal has an inversion, which with time reversal keeps every level twofold, so no band's spins are split."], "caution": "The crystal's structure or ground state is in some doubt; see the notes after the results.", "values": {"r²SCAN_gap_without_the_coupling_eV": 0.19, "r²SCAN_gap_with_the_coupling_eV": 0.19, "valence_top_at": "Γ", "conduction_bottom_at": "Γ", "valence_spin_splitting_meV": 0, "valence_spin_splitting_coefficient_α_eV_Å": 0, "conduction_spin_splitting_meV": 0, "conduction_spin_splitting_coefficient_α_eV_Å": 0}, "structure": {"cell": {"a": 8.485, "b": 5.443, "c": 10.143}, "sites": [["Ba", "4c", 0.0174, 0.25, 0.1717], ["Ba", "4c", 0.1466, 0.25, 0.5846], ["Ge", "4c", 0.2491, 0.25, 0.9017]], "relaxed_in": "r²SCAN", "starting_structure": "a measured one from the Crystallography Open Database"}, "ground_state": {"method": "r²SCAN", "program": "dft", "energy_above_hull_meV_per_atom": 0, "magnetic_order": "none"}, "notes_on_the_results": {"notes": ["Without the coupling, neither edge is a threefold level that lies clear of the other bands, so no split-off energy is given.", "The remaining notes are on the crystal's structure and ground state.", "In r²SCAN, a gap as narrow as this crystal's is often half the real one, or less."]}, "run_times": {"this_property": ["r²SCAN+SOC single point with band energies (12 atoms, 36 k-points, with a search for the band edges): 8.8 min on 16 vCPUs (AMD EPYC)."]}}